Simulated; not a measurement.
{"material": "amorphous Hf₅₄La₂₄Al₁₁Ti₁₁ oxide", "nominal_atomic_percent": {"Al": 3.89, "Hf": 19.12, "La": 8.5, "O": 64.6, "Ti": 3.89}, "how_its_cells_were_made": "The learned potential PET-MAD-S 1.6 cooled 6 melts of about 99 atoms (starting temperature 4200 to 4500 K) at 92 to 99 K/ps, with its pressure corrected to DFT's, to 45% of their starting temperature, and then to 300 K in a few ps. VASP, in r²SCAN+rVV10 without spin, then relaxed each glass's atoms and volume at 0 K. Springs kept the hot anions from pairing. So fast a quench leaves more disorder than a real glass has, and the composition may really crystallise or unmix.", "cell": "Number 5 of 6. One cell's values scatter about the glass's.", "atoms_in_the_cell": {"Al": 5, "Hf": 19, "La": 9, "O": 65, "Ti": 3}, "structure": {"method": "A learned potential's quench, last relaxed in r²SCAN+rVV10 by our DFT code.", "cubic_cell_side_angstrom": 10.981, "positions_angstrom": {"Al": [[0.41, 4.95, 2.94], [1.09, 9.13, 0.17], [2.21, 0.13, 2.53], [2.53, 4.36, 10.89], [2.77, 3.83, 7.89]], "Hf": [[5.45, 8.61, 8.2], [7.4, 6.31, 6.82], [3.99, 9.76, 0.02], [2.17, 6.92, 9.56], [10.32, 1.64, 8.65], [6.57, 8.48, 1.17], [7.78, 3.27, 2.01], [5.42, 4.4, 5.07], [9.61, 9.45, 1.66], [10.53, 5.1, 7.8], [10.93, 1.87, 1.4], [1.23, 7.87, 3.44], [10.22, 5.08, 10.93], [7.19, 1.4, 4.57], [2.25, 10.23, 7.31], [2.37, 1.16, 9.96], [7.86, 6.33, 2.9], [10.73, 10.54, 4.69], [7.74, 10.51, 6.85]], "La": [[3.04, 6.68, 6.25], [7.01, 0.96, 10.61], [10.18, 8.63, 8.52], [5.0, 1.43, 7.27], [4.2, 6.31, 2.39], [4.58, 9.64, 4.26], [5.77, 5.06, 10.05], [4.42, 2.49, 1.85], [2.43, 2.49, 4.83]], "O": [[4.01, 4.7, 0.74], [8.49, 7.76, 1.6], [6.63, 4.7, 3.25], [5.45, 2.36, 5.05], [4.4, 0.8, 0.05], [9.74, 2.89, 7.13], [3.83, 4.07, 6.49], [9.34, 10.86, 8.05], [8.96, 2.03, 1.06], [6.22, 10.78, 5.39], [6.64, 1.64, 2.68], [3.24, 2.33, 8.63], [10.39, 0.13, 2.57], [9.96, 5.95, 3.31], [3.82, 7.37, 8.63], [8.51, 5.0, 1.18], [7.77, 10.16, 1.01], [4.81, 9.35, 1.78], [1.27, 5.58, 10.93], [3.06, 0.55, 6.11], [6.26, 10.66, 8.28], [3.4, 10.46, 9.06], [9.47, 7.01, 6.97], [8.77, 10.92, 5.07], [2.73, 8.12, 0.25], [1.12, 6.53, 7.9], [2.05, 10.61, 0.76], [1.31, 8.82, 9.34], [0.85, 6.89, 5.17], [3.95, 9.0, 6.69], [0.0, 3.89, 1.58], [10.08, 6.51, 9.63], [1.54, 1.73, 2.68], [1.2, 3.92, 7.19], [10.56, 3.8, 9.49], [10.23, 8.63, 3.99], [1.64, 9.95, 3.7], [3.9, 4.25, 3.67], [1.16, 0.68, 8.29], [7.42, 1.65, 6.68], [9.97, 4.95, 5.81], [8.07, 6.77, 4.85], [5.41, 6.31, 5.8], [6.06, 6.59, 0.74], [0.19, 1.48, 5.28], [5.69, 9.0, 10.25], [6.13, 3.09, 8.63], [8.77, 2.78, 4.05], [0.44, 8.36, 1.62], [6.29, 7.71, 3.07], [0.56, 9.64, 6.39], [3.09, 4.9, 9.26], [8.45, 2.09, 9.25], [7.09, 4.31, 6.23], [2.33, 2.69, 0.29], [1.72, 6.06, 2.65], [7.19, 8.58, 6.99], [0.28, 1.37, 10.5], [10.34, 9.67, 10.82], [6.35, 6.78, 8.48], [6.39, 3.13, 0.56], [3.78, 0.59, 3.15], [8.35, 4.95, 8.26], [0.6, 3.81, 4.24], [3.2, 7.74, 4.07]], "Ti": [[9.97, 6.75, 5.13], [7.75, 3.22, 7.8], [10.17, 3.09, 5.24]]}}, "density": {"method": "The volume that VASP's r²SCAN+rVV10 gave after the learned potential's quench.", "known_error": "It was 4% from the measured density (root mean square) in 45 oxide glasses and dense films.", "g_per_cm3": 7.47}, "thermal_conductivity": {"method": "Calculated by the harmonic theory of Allen and Feldman, in r²SCAN+rVV10 without spin, by our plane-wave PAW DFT code. That relaxed the cell's atoms again at its volume, to 0.003 eV/Å, and found its force constants by perturbation theory, at 500 eV and Γ. They were interpolated to 4×4×4 wavevectors, with the long-ranged forces of the Born charges. A mode's diffusivity sums its couplings to the others by the heat flux, and we gave that sum's delta function a Gaussian's standard deviation of 1.1 meV, which is four spacings of the lower half of the modes. The modes have Bose–Einstein statistics, and the structure is frozen at every temperature. Anharmonicity, the long free paths of sound waves, any electrons' heat and a film's interfaces are left out.", "known_error": "It usually reads low, and it failed its check on films. For about 55 bulk oxide glasses at room temperature, it gave a median 0.8 of the measured value, and 0.65 to 1.1 for eight in ten. About a quarter of those were measured as diffusivities, which we multiplied by our own heat capacities. For 19 oxide and nitride films the median was 0.8 too, but that range was 0.5 to 1.6, and it predicted the changes between one laboratory's films no better than assuming none. In–Zn and In–Ga–Zn oxides read 0.45 to 0.75, and no oxide of Hf or Zr could be checked. Other temperatures are nearly unchecked, and the cold values can be much lower still, as Si₃N₄'s was at 100 K.", "cautions": ["Some of these results are doubtful; see the notes after them."], "at_300_k_w_per_m_k": 0.785, "along_x_y_and_z_at_300_k_w_per_m_k": [0.814, 0.8, 0.74], "by_temperature_w_per_m_k": {"100 K": 0.403, "150 K": 0.547, "200 K": 0.654, "250 K": 0.73, "300 K": 0.785, "400 K": 0.852, "500 K": 0.89, "600 K": 0.912}, "notes_on_the_results": {"cautions": ["In this cell, some interpolated modes away from Γ are imaginary, and are left out."]}}, "dielectric_response": {"method": "Perturbation theory in r²SCAN+rVV10 by our DFT code, on a shifted 2×2×2 mesh, with the ions' part from the harmonic modes at Γ. One soft mode can dominate that part in a cell.", "known_error": "These weren't themselves checked against measurements. In 356 oxide cells both constants were a median 2% above those of a method in VASP, whose static constant erred by about 25% against measured oxides. That one was 1.6 to 1.8 times too high for five of nine films with much La or Zr, and only 0.4 to 0.6 of the four highest measured constants, those of Nb₂O₅, SrTa₂O₆, LaLuO₃ and a bismuth borate.", "electronic_dielectric_constant": 4.23, "static_dielectric_constant": 29.0, "mean_born_charges_e": {"Al": 2.81, "Hf": 4.89, "La": 4.31, "O": -2.47, "Ti": 4.87}}, "run_times": ["r²SCAN+rVV10 relaxation, perturbation theory with a field and Allen–Feldman sums in our DFT code (101 atoms): 727 s on 16 vCPUs (AMD EPYC)."]}